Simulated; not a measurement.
{"formula": "BaPdCuSi", "space_group": "R3m", "property": "electric field gradients and quadrupole couplings", "method": {"name": "r²SCAN", "program": "our DFT code", "known_error": "In our tests on 74 crystals, 83 quadrupole couplings of various elements lay typically 10% from the measured ones, and within 25% four times in five, though small ones can be far off."}, "notes": ["The gradients are for atoms at rest. Vzz is the tensor's principal value of largest size. A coupling is the size of eQVzz/h, for the isotope's tabulated quadrupole moment Q (Stone, IAEA, INDC(NDS)-0833, 2021).", "The gradient at Pd is what is left of large parts that cancel. In our repeats of gradients over 0.3 × 10²¹ V/m² that passed our other checks, our DFT code's and VASP's sizes differed by over a quarter at 3 of 36 sites of Pd and 12 of 55 of Pt."], "caution": "Some of these results are doubtful; see the notes after them.", "values": {"sites": {"Ba": {"Vzz_1e21_V_per_m2": -18.9, "asymmetry": 0.0, "isotope": "137Ba", "quadrupole_coupling_size_MHz": 108, "highest_NQR_line_MHz": 53.9}, "Pd": {"Vzz_1e21_V_per_m2": 11.5, "asymmetry": 0.0, "isotope": "105Pd", "quadrupole_coupling_size_MHz": 184, "highest_NQR_line_MHz": 55.1}, "Cu": {"Vzz_1e21_V_per_m2": 7.33, "asymmetry": 0.0, "Vzz_axis": "along c", "isotope": "63Cu", "quadrupole_coupling_size_MHz": 39.0, "highest_NQR_line_MHz": 19.5}, "Si": {"Vzz_1e21_V_per_m2": 2.48, "asymmetry": 0.0}}}, "structure": {"cell": {"a": 4.258, "c": 16.945}, "sites": [["Ba", "3a", 0, 0, 0], ["Pd", "3a", 0, 0, 0.1915], ["Cu", "3a", 0, 0, 0.8121], ["Si", "3a", 0, 0, 0.502]], "relaxed_in": "r²SCAN", "starting_structure": "a calculated one from the Alexandria database"}, "ground_state": {"method": "r²SCAN", "program": "our DFT code", "energy_above_hull_meV_per_atom": 96, "magnetic_order": "none"}, "notes_on_the_results": {"notes": ["By Löwdin's projections, Cu's d orbitals hold 9.73 electrons, and dxy + dx²−y² − (dxz + dyz)/2 − dz² is −0.05, with z along the axis of Vzz. These counts move charge from anions to cations, so they compare only between sites with like neighbours, and to about 0.03 electron. A positive imbalance makes Vzz more positive, but uneven p orbitals, which aren't counted, often outweigh it.", "At Ba, Pd and Si, a coarser mesh of k-points may change the gradient by up to a quarter, or by 0.04 × 10²¹ V/m² where it is small."]}, "run_times": {"this_property": ["Our DFT code, r²SCAN single point with electric field gradients, 2 runs (4 atoms): 15 s (5,324 k-points) and 28 s (12,544 k-points) on 16 vCPUs (AMD EPYC).", "Our DFT code, r²SCAN single point (4 atoms, 2,560 k-points): 36 s on 4 vCPUs (Intel Xeon).", "Together these used 14 vCPU-minutes."]}}